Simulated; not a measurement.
{"formula": "NaFeO2", "space_group": "Pna2_1", "property": "relaxed structure and ground state", "method": {"name": "r²SCANh", "program": "dft", "in_general": "The crystal is relaxed with density functional theory in a plane-wave PAW code, using r²SCANh, a hybrid of r²SCAN with a tenth of exact exchange, with spin. DFT starts from a learned potential's guess (PET-MAD or PET-OMat) where that lies near the starting structure, and from the starting structure too where the guess goes far. A few collinear magnetic orders are tried wherever a moment survives, and the relaxation keeps the starting symmetry unless such an order lowers it. All this is at 0 K, for perfectly ordered crystals, without zero-point energy, spin–orbit coupling, a Hubbard U or long-range dispersion forces. Here r²SCAN relaxes each crystal first and searches its magnetic orders. r²SCANh then relaxes it again on a coarser k-mesh, and its energy is corrected to the usual mesh by the change that r²SCAN shows between the two. That leaves an error of about 2 meV per atom in an insulator, and up to 20 in a metal. Where both functionals give a crystal no moments and a gap of over 0.15 eV, and r²SCAN shows that the coarser mesh displaces its structure, that is corrected in the same way."}, "values": {"volume_Å3_per_atom": 13.44, "density_g_per_cm3": 3.42, "formation_energy_eV_per_atom": -1.874, "band_gap_eV": 4.11, "least_direct_gap_eV": 4.11, "magnetic_order": "antiferromagnetic", "net_spin_moment_μB_per_formula_unit": 0.0, "largest_atomic_spin_moment_μB": 3.68}, "structure": {"cell": {"a": 5.669, "b": 7.068, "c": 5.367}, "sites": [["Na", "4a", 0.0774, 0.1224, 0], ["Fe", "4a", 0.069, 0.6268, 0.0131], ["O", "4a", 0.0441, 0.5884, 0.3548], ["O", "4a", 0.1137, 0.1619, 0.4318]], "relaxed_in": "r²SCANh", "starting_structure": "a measured one from the Crystallography Open Database", "before_relaxation": {"space_group": "Pna2_1", "cell": {"a": 5.672, "b": 7.136, "c": 5.377}, "sites": [["Na", "4a", 0.084, 0.151, 0], ["Fe", "4a", 0.062, 0.63, 0.011], ["O", "4a", 0.043, 0.584, 0.35], ["O", "4a", 0.12, 0.153, 0.438]]}}, "measured": ["Measured at an unlisted temperature: a = 5.672 Å, b = 7.136 Å and c = 5.377 Å (Bertaut et al., Journal de physique, 1964; COD 1008191). The relaxed volume is 1.2% smaller. In the measured cell, the relaxed fractional coordinates put every atom within 0.21 Å of its measured place."], "notes_on_the_results": {"notes": ["Relaxed NaFeO₂: space group Pna2_1, 16 atoms in the primitive cell, 13.44 Å³ per atom, 3.42 g/cm³", "Neighbours: Na has 5 O (4 at 2.29 to 2.34 and 1 at 3.07 Å) [2 more O at 3.58 to 3.62 Å]. Fe has 4 O (2 at 1.86 and 2 at 1.87 Å) [FeO₄ tetrahedron]. O1 has 2 Fe at 1.86 Å (127° apart) and 2 Na at 2.29 and 2.30 Å. O2 has 2 Fe at 1.87 Å (126° apart) and 3 Na (1 at 2.31, 1 at 2.34 and 1 at 3.07 Å). The shortest Na–Fe distance is 3.26 Å, Na–Na 3.31 Å and Fe–Fe 3.32 Å.", "DFT ends in this structure both from the starting structure and from a learned potential's guess. Those two relaxations were in r²SCAN, from whose result r²SCANh went on.", "Formation energy: −1.874 eV per atom, from bcc Na (space group Im-3m), ferromagnetic bcc Fe (space group Im-3m) and O₂ molecules.", "Magnetism: antiferromagnetic, with no net moment. Spins are opposed in all of the Fe–Fe pairs at 3.32 Å. The spins form alternating (010) layers, 1.8 Å apart. The moments within atomic spheres, whose radii are about 0.4 of each atom's shortest bond and so grow with it, are Fe ±3.68 μB. r²SCAN searched the magnetic orders from 14 collinear starts, and its best with opposed spins was then relaxed in r²SCANh, as were parallel spins. In r²SCANh it lies 314 meV per Fe below them. In r²SCAN itself, the best order with opposed spins lies 411 meV per Fe below parallel spins.", "r²SCAN had relaxed the crystal to 13.44 Å³ per atom.", "Band gap (r²SCANh): 4.11 eV, direct, at the zone-boundary point k = (0.5, 0.5, 0.5). The valence bands are as high at the zone-boundary point k = (0, 0.5, 0.5), to within 0.01 eV. On this structure r²SCAN's gap is 2.65 eV, and its least direct gap is 2.67 eV. Here k is in the reciprocal axes of the conventional cell."]}, "run_times": {"this_calculation": ["r²SCAN single point, 17 runs: from 6 s (16 atoms, 36 k-points, light settings) to 26 s (16 atoms, 36 k-points, spin-polarised) on 4 vCPUs (AMD EPYC), summing to 3.7 min.", "r²SCAN single point, 7 runs (spin-polarised): from 6 s (32 atoms, 18 k-points, light settings) to 47 s (32 atoms, 16 k-points, light settings) on 16 vCPUs, summing to 2.0 min.", "r²SCAN relaxation, 3 runs (16 atoms, spin-polarised): from 9 s (36 k-points, 5 steps) to 19 s (48 k-points, 6 steps) on 16 vCPUs (AMD EPYC), summing to 38 s.", "r²SCANh single point, 2 runs (16 atoms, 36 k-points, spin-polarised): 41 to 43 s each on 16 vCPUs (AMD EPYC).", "PBEsol+U single point, 2 runs (16 atoms, 18 k-points, spin-polarised): 5 to 6 s each on 4 vCPUs (AMD EPYC).", "r²SCANh single point, 2 runs (16 atoms, 36 k-points, spin-polarised): 2.2 to 3.0 min each on 16 vCPUs.", "r²SCANh relaxation, 2 runs (16 atoms, 36 k-points, spin-polarised): 70 s (3 steps) and 71 s (4 steps) on 16 vCPUs.", "r²SCAN single point with band energies, 2 runs (16 atoms, 200 k-points, spin-polarised): 18 s (bands at 30 k-points) and 20 s (bands at 102 k-points) on 16 vCPUs (AMD EPYC).", "r²SCANh single point with band energies (16 atoms, 36 k-points, bands at 4 k-points, spin-polarised): 85 s on 16 vCPUs (Intel Xeon).", "Together these used 3.9 vCPU-hours."]}}